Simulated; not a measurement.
{"step": "MoH2Cp2* → MoH2(Cp)* + (Cp)*", "covered_by": "O*, 20 in the cell, or 11.4 a nm²", "abbreviations": {"Cp": "cyclopentadienyl, C5H5"}, "face": "Mo(110)", "about": "Part of a network of reactions for the thermal atomic layer deposition of Mo on itself. The slab was cut from the crystal at rev-vdW-DF2's lattice (a = 3.149 Å), and is 6.7 Å thick, with its lowest 50% of atoms held. In rev-vdW-DF2's tests of this slab with Cl, CO and an adatom, a finer k-mesh than the energies' moved an energy of adsorption by up to 0.03 eV (1.5%), a wider cell (where the site was the same) by 0.02 eV (0.8%), and more held layers by 0.02 eV (0.9%), where the percentages are of those energies' mean size. ", "method": "Plane-wave PAW DFT in our DFT code. rev-vdW-DF2 made the structures and vibrations, from starts that learned potentials proposed, and r²SCAN+rVV10, optB88-vdW and RPBE are single points on those structures. optB88-vdW is close kin to rev-vdW-DF2, so their agreement shows little. RPBE has no dispersion, so it binds large fragments too weakly, to the slab and to each other. A star marks what is adsorbed. Energies are electronic, with no zero-point energy unless they say so. PET-MAD ran with D3 dispersion. The slab is Mo100, with its lowest 50 atoms held, in a cell of 1.75 nm² by 25 Å, with a dipole correction. Its k-mesh is 2×2 shifted for structures and 3×3 for energies, which are extrapolated from a Gaussian smearing of 0.2 eV. Each energy had a search for lower electronic states. rev-vdW-DF2's also tested for a magnet, and the other methods have spin only where it found one. In a bond or a structure the slab's atoms are marked (s) and the layer's (l), and z is from the slab's highest atom under the layer alone. Atoms count as bonded within 1.22 times the sum of their covalent radii plus 0.1 Å, and hollows of different stacking aren't told apart. Wavenumbers are with the slab held still, so by the reduced mass the stretch of a bond to one of its atoms is too low, by up to about half where that atom is much the lighter. The layer is held still too, so the stretch of a heavy atom's bond to one of its light atoms can be several times too low. The layer's copies are spectators, and whatever the equation names is added to them. Every structure has that same count, which stay whole on the slab but are arranged anew, and its energy is taken against the layer alone, as its own search arranged it, which needn't be the lowest way. What is added can squeeze the spectators into the rest of a small cell, which can cost more than on a wide face at this coverage. Only a metal atom that is added, bare or in a complex, may bond to spectators, and not if one of its ligands is their like. Any other bond to one counts as another species, and so as another step. Whether such a layer would form, or last at a process's temperature, isn't tested here. Each reactant and product is at its lowest found, in a cell of its own with the whole layer. But MoH2Cp2* was sought by landing the free molecule, so a lower form may lie behind a barrier. A path may pass through such a form, and the values still count from the given one.", "the_layer_alone_in_rev-vdW-DF2": {"copies_by_their_bonds": {"O to 3 Mo": 16, "O to 4 Mo": 4}}, "search": "The learned potential PET-MAD began 32 scans, tried tops in 64 further arrangements of the spectators, and refined the lowest. A further search put DFT's top on the clean face among the spectators. Another search began from a low pose of MoH2Cp2* that DFT had relaxed. DFT tried only the lowest few paths, and a lower one may exist. Moves between sites, of the spectators too, are taken to be faster than the step.", "known_errors": ["Against 15 barriers of small molecules on Ru, Rh, Ir and NiAl, derived from measurements (three are those of functionals that match molecular beams, one of them RPBE), the mean absolute error was 0.41 eV (46% of the mean size) in rev-vdW-DF2, 0.50 (55%) in r²SCAN+rVV10, 0.35 (39%) in optB88-vdW and 0.16 (18%) in RPBE. On average rev-vdW-DF2 put the 7 from the gas 0.56 eV (77%) too low, the 5 splittings on the surface 0.29 eV (31%) too low and the 3 recombinations 0.28 eV (22%) too high. In rev-vdW-DF2, 29 differences between them of over 0.2 eV (0.87 on average) were 58% off, and 86% had the right sign. So rev-vdW-DF2 missed our pass mark (0.2 eV and 25%, with differences under 50% off and 85% right in sign). RPBE met it. Trends between faces are barely tested. No measured case had a halogen, a precursor or a large ligand, or was on Mo or a silicide.", "In all 26 whole reactions that were checked against tabulated enthalpies (of metal halides, carbonyls and RuO₄), all four methods put the way from the gaseous precursor to the film too far uphill, by a mean 1.6 to 1.9 eV a molecule (47% to 57% of the mean size). Their spread doesn't show this error, and how it's shared among the steps is unknown.", "That check is of clean faces. Among spectators only two values were checked, water's binding among O on Ru and CO's barrier to burning among O on Rh (with 0.44 of a layer, against the measured 0.5), and the mean absolute error was 0.18 eV (20% of the mean size) in rev-vdW-DF2, 0.33 (37%) in r²SCAN+rVV10, 0.18 (21%) in optB88-vdW and 0.27 (30%) in RPBE. These are too few for a pass.", "A lower arrangement may exist. A fragment that is no step's reactant has seldom had such a start.", "Of 161 random states and tops on covered faces, a search twice as long from another seed found one lower by over 0.1 eV for 29 (18%), by 1.12 eV at most, and only a higher one for 25. It found one for 1 of the 2 that had none.", "In 14 random cases with no spin in the narrower cells, VASP's r²SCAN+rVV10 gave the saddles' heights over their two ends within 0.008 eV of this program's on average (1.0% of their mean size), and 0.04 eV at worst."], "outcome": "The top is a saddle that was converged on DFT's forces, with a negative curvature along its mode. DFT relaxations from its two sides gave the structures before and after it. Those could stop at 0.05 eV/Å, so either may be a shelf and no true minimum.", "top_above_the_reactants_eV": {"covered": {"rev-vdW-DF2": 0.32, "r²SCAN+rVV10": 0.27, "optB88-vdW": 0.25, "RPBE": 0.17, "range": "0.15 eV, 59% of their mean size (0.07 eV without RPBE)"}, "clean": {"rev-vdW-DF2": 0.31, "r²SCAN+rVV10": 0.3, "optB88-vdW": 0.27, "RPBE": 0.18}}, "top_above_the_free_molecule_eV": {"covered": {"rev-vdW-DF2": -2.0, "r²SCAN+rVV10": -2.41, "optB88-vdW": -1.97, "RPBE": 0.42, "range": "2.83 eV, 166% of their mean size (0.44 eV without RPBE)", "signs": "differ, but only by RPBE's"}, "clean": {"rev-vdW-DF2": -4.31, "r²SCAN+rVV10": -4.72, "optB88-vdW": -4.15, "RPBE": -2.17}}, "rise_of_the_top_from_the_clean_face_eV": {"rev-vdW-DF2": 2.31, "r²SCAN+rVV10": 2.31, "optB88-vdW": 2.18, "RPBE": 2.58, "range": "0.40 eV, 17% of their mean size (0.13 eV without RPBE)", "signs": "agree"}, "entrance": "PET-MAD pressed the molecule through the layer onto the slab and lifted it off in several ways, and DFT relaxed only the highest point of the lowest one or two, with the height of its centre held and springs that keep its bonds from stretching far, which can raise it. A point whose layer then moved by over 0.8 Å is passed over, so the easiest way in may be lower. It lay 3.9 Å from the slab, and at -0.93 eV against the free molecule in rev-vdW-DF2. So no clear barrier over the gas was seen, but the potential may hide one further in.", "rates": {"about": "By transition-state theory, at kT/h over the highest in free energy of the top and the two sides, with no tunnelling, diffusion or count of equivalent paths. Where two fragments meet, a constant is per site, and is to be multiplied by both coverages. The adsorbate's atoms vibrate harmonically on a rigid slab, with imaginary modes and those under 50 cm⁻¹ raised to that, which understates the entropy of what is loosely bound. They leave out the layer's own vibrations and the entropy of its arrangements. The products apart have no energy here, so no rise to them is counted.", "°C": [200, 300, 400], "forward": {"rev-vdW-DF2_zero_point_change_to_the_top_eV": -0.01, "rev-vdW-DF2_prefactor_over_the_top_at_300_°C_per_s": "1.1e+13", "log10_rate_constant_per_s": {"rev-vdW-DF2": [9.7, 10.3, 10.7], "r²SCAN+rVV10": [10.2, 10.7, 11.1], "optB88-vdW": [10.5, 10.9, 11.3], "RPBE": [11.3, 11.6, 11.9], "range": [1.6, 1.3, 1.2], "range_without_RPBE": [0.8, 0.6, 0.6]}}, "from_the_gas": {"about": "Of an ideal gas that is trapped at every collision, and then either leaves or takes this step, on 15 sites a nm². It assumes a free way to where the path begins, which may be a ready hole in the layer, so the real chance may be orders of magnitude lower.", "collisions_per_site_and_s_at_10_Pa": [5300.0, 4900.0, 4500.0], "log10_chance_per_collision_if_the_way_in_is_free": {"rev-vdW-DF2": [0.0, 0.0, 0.0], "r²SCAN+rVV10": [0.0, 0.0, 0.0], "optB88-vdW": [0.0, 0.0, 0.0], "RPBE": [-10.4, -9.5, -8.9], "range": [10.4, 9.5, 8.9], "range_without_RPBE": [0.0, 0.0, 0.0]}}}, "in_rev-vdW-DF2": {"apart": {"MoH2Cp2*": "Mo to 4 Mo; C to 1 Mo (×4); C to 2 Mo; H to 1 Mo; H to 2 Mo; Mo to a spectator's O", "(Cp)*": "C to 1 Mo (×5)"}, "along_the_path": {"before": {"eV_against_the_top_on_the_structures_mesh": -0.32, "parting_Mo1–C12_Å": 2.31, "bonded": "Mo to 3 Mo; C to 1 Mo (×2); C to 2 Mo (×3); H to 1 Mo; H to 2 Mo; Mo to a spectator's O"}, "top": {"eV_against_the_top_on_the_structures_mesh": 0.0, "parting_Mo1–C12_Å": 2.75, "bonded": "Mo to 3 Mo; C to 1 Mo (×5); H to 1 Mo; H to 2 Mo; Mo to a spectator's O"}, "after": {"eV_against_the_top_on_the_structures_mesh": -0.5, "parting_Mo1–C12_Å": 3.65, "bonded": "Mo to 4 Mo; C to 1 Mo (×5); H to 1 Mo (×2); Mo to a spectator's O"}}, "at_the_top": {"bonds_to_the_slab_Å": {"Mo1–Mo(s)": [2.82, 2.93, 2.96], "C12–Mo(s)": [2.41], "C14–Mo(s)": [2.31], "C16–Mo(s)": [2.32], "C18–Mo(s)": [2.4], "C20–Mo(s)": [2.46], "H22–Mo(s)": [1.97], "H23–Mo(s)": [1.95, 2.0]}, "own_bonds_Å": {"Mo1–C2": 2.27, "Mo1–C4": 2.33, "C2–C4": 1.44, "Mo1–C6": 2.36, "C4–C6": 1.42, "Mo1–C8": 2.3, "C6–C8": 1.42, "Mo1–C10": 2.25, "C2–C10": 1.43, "C8–C10": 1.45, "Mo1–H13": 1.93, "C12–C14": 1.45, "C14–C16": 1.44, "C16–C18": 1.43, "C12–C20": 1.43, "C18–C20": 1.43, "Mo1–H22": 1.73, "Mo1–H23": 1.77}, "bader_charge_e": 0.06, "bader_charges_e": {"Mo1": 1.19, "C2": -0.12, "C4": -0.11, "C6": -0.09, "C8": -0.15, "C10": -0.14, "C12": -0.24, "C14": -0.2, "C16": -0.16, "C18": -0.14, "C20": -0.12}, "work_function_eV": {"the_layer_alone": 6.07, "with_it": 4.79}, "wavenumbers_cm-1": "76i 54 56 79 119 128 132 154 207 248 302 309 350 361 372 479 546 565 581 592 611 664 759 802 808 810 821 826 833 856 859 888 892 902 927 944 964 979 993 994 1002 1044 1046 1057 1062 1101 1149 1245 1262 1281 1334 1349 1355 1367 1405 1415 1433 1695 1774 2491 3095 3116 3125 3127 3135 3139 3141 3145 3150", "to_the_nearest_spectators_Å": ["Mo1–O(l) 2.08", "H22–O(l) 2.10", "H17–O(l) 2.23"], "structure_Å": "Mo1 0.00 0.00 2.31; C2 -1.13 1.29 3.80; H3 -1.41 2.31 3.55; C4 -1.95 0.12 3.58; H5 -2.93 0.12 3.11; C6 -1.24 -1.01 4.05; H7 -1.57 -2.04 3.95; C8 0.02 -0.58 4.54; H9 0.80 -1.22 4.96; C10 0.09 0.86 4.40; H11 0.90 1.50 4.74; C12 2.73 -0.36 2.31; H13 1.87 0.25 2.73; C14 3.98 0.37 2.29; H15 4.07 1.44 2.50; C16 5.04 -0.60 2.36; H17 6.09 -0.38 2.55; C18 4.45 -1.90 2.39; H19 4.98 -2.84 2.53; C20 3.03 -1.76 2.37; H21 2.31 -2.57 2.49; H22 0.77 1.50 1.95; H23 -1.34 0.54 1.29; Mo(s) -1.44 -0.92 -0.07; Mo(s) 0.53 1.78 0.01; Mo(s) 1.26 -0.79 -0.08; Mo(s) 3.99 -0.82 0.31; Mo(s) -2.26 1.69 0.02; O(l) -0.07 -1.77 1.23; O(l) 0.86 3.44 1.16; O(l) 7.15 0.92 1.08"}}, "notes": ["In RPBE the reactant lies above the free molecule at this structure, so barriers and rates from that state mean little there."], "doubts": ["Some of these results are doubtful; see the notes after them."], "notes_on_the_results": {"doubts": ["MoH2Cp2* has a ring that lies on the surface, and holds its Mo by only one carbon, so it's well on the way to splitting.", "MoH2Cp2* on the clean face has a ring that lies on the slab, and holds its Mo by only one carbon, so it's well on the way to splitting.", "In rev-vdW-DF2 2 of 5 starts of MoH2Cp2* on the clean face didn't stay as they were. The lowest of those became MoH2(cyclo[CCHCHCHCH])(Cp)* + H*, 0.69 eV below the given state, which may be short-lived.", "On PET-MAD 19 of 64 starts of MoH2Cp2* on the clean face broke up, so it may split as it lands. Its state is only the lowest that stayed whole."]}, "run_times": ["a search for a fragment's layers with the learned potential PET-MAD (137 atoms): 3,365 s on 16 vCPUs (AMD EPYC).", "anneals by molecular dynamics, and relaxations with a learned potential, and not DFT (120 atoms): 127 s on one shared H100.", "relaxations with a learned potential, and not DFT (120 atoms): 2 s on one shared H100.", "rev-vdW-DF2 relaxation of a slab in our DFT code, 4 runs (120 atoms): 97 to 181 s each on 16 vCPUs (AMD EPYC).", "rev-vdW-DF2 single point on a slab in our DFT code, with a search for lower electronic states, 3 runs (120 atoms): 42 to 709 s each on 16 vCPUs (AMD EPYC).", "a search for a fragment's poses with the learned potential PET-MAD (123 atoms): 732 s on 16 vCPUs (AMD EPYC).", "a search for a step's saddles with the learned potential PET-MAD, 4 runs (123 to 143 atoms): 2,966 to 5,508 s each on 16 vCPUs (AMD EPYC, AMD EPYC 9755, Intel Xeon).", "a search for a fragment's poses among spectators with the learned potential PET-MAD (143 atoms): 1,060 s on 16 vCPUs (AMD EPYC).", "rev-vdW-DF2 search for a saddle and its ends in our DFT code, with the learned potential PET-MAD choosing the steps, 3 runs (143 atoms): 1,569 to 4,920 s each on 16 vCPUs (AMD EPYC, AMD EPYC 9755, Intel Xeon).", "r²SCAN+rVV10 single point on a slab in our DFT code, with a search for lower electronic states, 2 runs (120 to 143 atoms): 326 to 788 s each on 16 vCPUs (AMD EPYC, AMD EPYC 9755).", "optB88-vdW single point on a slab in our DFT code, with a search for lower electronic states, 2 runs (120 to 143 atoms): 104 to 322 s each on 16 vCPUs (AMD EPYC, AMD EPYC 9755).", "RPBE single point on a slab in our DFT code, with a search for lower electronic states, 2 runs (120 to 143 atoms): 114 to 242 s each on 16 vCPUs (AMD EPYC, AMD EPYC 9755).", "a run of our DFT code that needed more memory (143 atoms): 681 s on 16 vCPUs (AMD EPYC 9755).", "rev-vdW-DF2 single point on a slab in our DFT code, with a search for lower electronic states (143 atoms): 658 s on 32 vCPUs (AMD EPYC 9755).", "rev-vdW-DF2 force constants of an adsorbate by finite differences in our DFT code, 4 runs (143 atoms): 2,319 to 3,746 s each on 16 vCPUs (AMD EPYC 9755, Intel Xeon 6975P-C)."]}